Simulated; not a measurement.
{"formula": "Nb5PdPt4", "space_group": "P4/mmm", "property": "optical response and colour of a metal", "method": {"name": "r²SCAN", "program": "dft", "known_error": "In our tests on 21 metals, its reflectance near 633 nm missed the measured one by 4 percentage points in the median, but by 19 to 28 in copper, TiN and AuAl₂, and in an earlier test by 38 in VN."}, "notes": ["The spectrum is that of independent particles, without local fields or spin–orbit coupling. The free electrons' damping isn't calculated, but taken as 0.1 eV. The transitions between bands are smeared by 0.1 eV, and their lifetimes, which would smooth peaks and dips, are left out.", "A reflectance is a flat surface's at normal incidence, and the colour is that of its mirror reflection in daylight. They and ε are means over polarisations. The film is free-standing and has that mean ε, and the sunlight is AM1.5G. The sphere is far smaller than the wavelength, and a value for a range is a mean over photon energy.", "The lowest plasmon is taken as the first energy at which ε₁ rises through zero with an ε₂ under 2, or under 5 if that zero is sharp. The strongest peak of energy loss can lie far higher. Over 8 eV ε₁ often grazes zero, so the plasmon can be many eV wide, and another zero could have counted. Its energy hasn't been tested against measurement."], "values": {"unscreened_plasma_energy_of_free_electrons_eV": 6.08, "least_unscreened_plasma_energy_over_polarisations_eV": 5.1, "polarisation_of_plasmon_and_onset": "across c", "lowest_plasmon_eV": 13.45, "interband_onset_eV": null, "reflectance_percent": {"450 nm": 55, "550 nm": 63, "633 nm": 65, "650 nm": 65}, "permittivity_at_633_nm": {"ε1": -10, "ε2": 33}, "interband_ε2": {"0.5 eV": 40, "0.75 eV": 31, "1 eV": 31, "1.25 eV": 37, "1.5 eV": 41, "2 eV": 31, "3 eV": 16, "5 eV": 13}, "plasmonic_quality_−ε1/ε2_at_633_nm": 0.32, "colour_CIELAB": {"L*": 83, "a*": 0, "b*": 7, "C*": 7}, "sunlight_absorbed_by_an_opaque_piece_percent": 35, "daylight_through_a_10_nm_film_percent": 17, "width_of_hyperbolic_range_eV": 0.0, "absorption_of_a_small_sphere_in_water_um2_per_um3": {"400 to 700 nm": 13, "700 to 1350 nm": 4.0}, "mean_interband_ε2_from_800_to_2500_nm": 35}, "structure": {"cell": {"a": 2.803, "c": 20.55}, "sites": [["Nb", "1a", 0, 0, 0], ["Nb", "2g", 0, 0, 0.2001], ["Nb", "2g", 0, 0, 0.3999], ["Pd", "1d", 0.5, 0.5, 0.5], ["Pt", "2h", 0.5, 0.5, 0.1], ["Pt", "2h", 0.5, 0.5, 0.2999]], "relaxed_in": "r²SCAN", "starting_structure": "a calculated one from the Alexandria database"}, "ground_state": {"method": "r²SCAN", "program": "dft", "energy_above_hull_meV_per_atom": 16, "magnetic_order": "none"}, "notes_on_the_results": {"notes": ["The free electrons' plasma energy is 6.08 eV (6.5 across c and 5.1 along c). The plasmon is given for light polarised across c, where the crystal conducts best. That polarisation's ε₁ first rises through zero at 1.10 eV, but with an ε₂ of 41 that is too damped to count as a plasmon. The lowest zero that is sharp, or has little loss, is the plasmon at 13.45 eV.", "Up to 8 eV, the mean ε₂ of the transitions between bands has a local peak of 41 at 1.5 eV. For light polarised across c, the ε₂ of the transitions between bands is already over 1 at 0.3 eV, the lowest energy that is looked at, so no onset is given. A clear window, in which it stays under 1 just above the plasmon, is looked for only where the plasmon lies under 5 eV.", "At 633 nm, by axis, ε is −15 + 40i across c and −0.99 + 19i along c. Depending on the polarisation, it reflects 71% across c and 54% along c, a contrast of 17 points.", "The absorption of a small sphere of it in water has no strong, clear peak between 0.5 and 5 eV, but rises to 40 μm² per μm³ by 5 eV. The sphere's plasmon needs ε₁ near −3.5 and a small ε₂.", "From 2.33 eV to 5.20 eV, ε₁ is negative for one polarisation and positive for another, and that is the widest of several such stretches. But to count as hyperbolic it has to be larger in size than ε₂ in both, and no such range is 0.05 eV wide. Within that stretch it comes nearest at 4.35 eV, where ε is −5.1 + 13i across c and 5.1 + 13i along c."]}, "run_times": {"this_property": ["r²SCAN single point with independent-particle optics (10 atoms, 484 k-points, 242-point k-mesh for the optics, 179 bands, k·p interpolation between the k-points): 2.6 min on 4 vCPUs (AMD EPYC)."]}}